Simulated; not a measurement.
{"series": "Se in place of the As on the dangling bonds in a stack of Al₂O₃ on As-terminated GaAs(001)", "what_changes": "the site", "about": "These values are gathered from the members' own records, and the series may have further members that aren't given here. A pair of members is compared in the methods that have both. The methods disagree on it if two put it in opposite orders, each by more than any stated margin, and it's otherwise too close to tell if one is within that margin. Signs are counted likewise. A percentage is null where the mean size is within the margin. Agreement between methods doesn't show that they're right.", "quantities": [{"quantity": "the energy that passivation takes up, in eV, with atoms exchanged with their elements and the Fermi level at mid-gap in GaAs", "methods_and_checks": ["Plane-wave PAW DFT, with waves that fade out about a cutoff of 510 eV and end at 561, the one k-point (¼, ¼, ¼) and 0.01 eV of Gaussian smearing. The meta-GGA r²SCAN and the screened hybrid HSE06 each relaxed all the atoms, at a fixed lattice. The learned potential PET-MAD proposed the forms. Each defect is in its lowest held charge, and a group such as OH is whole unless a note says otherwise. A layer's band edges are calculated apart, in the same functional on a k-mesh, and lined up by the potential at its inner atoms. They are the bulk material's, and lack a thin layer's confinement, though a monolayer's are those of the lone sheet. A crystal's have r²SCAN's shift from spin–orbit coupling, which nothing else has, and a glass's lie in the tails of its bands. Against 10 measured activation energies of H₂'s reaction with dangling bonds and of the H's loss, with zero-point terms, HSE06 was 0.35 eV off on average (16% of their size). That missed our marks, but beat predicting no change between like cases. The others' mean misses were: HISS 0.36 eV (17%), r²SCAN 0.39 eV (18%). At the Si and Ge of a channel, its barriers counted from H₂ in the gas were on average 0.33 eV too low (21%), and its energies to free an H atom 0.48 eV too high (18%). Some of the measured barriers count from H₂ dissolved in the oxide, which could move that first error by 0.1 eV (6%) either way. Those are all in Si, SiGe, SiC or SiO₂, and no other material's, passivant's or step's energy was checked. r²SCAN's anharmonic X–H stretches were on average 2.6% from 12 measured ones, some of them on free surfaces. That failed our check, as it did no better between like cases than predicting no change. Against 10 measured levels of dangling bonds at Si and SiC under SiO₂, HSE06 was 0.58 eV off on average (28% of the gap). That failed our check, as it did no better between like cases than predicting no change. On Si its +1/0 levels were on average 0.31 eV too low (28%), and its 0/−1 levels 0.13 eV too high (12%). On SiC those of a C adatom over a second-layer C, which may not be the measured centre, were 2.01 eV too high (62%). Against 46 measured levels of main-group defects in bulk crystals, placed in the middle of such stacks' channels, HSE06 gave a value for 43, and was 0.13 eV off on average (7% of the gap). That missed our marks, but beat predicting no change between like cases. Against 24 measured levels of transition metals placed likewise, HSE06 was 0.18 eV off on average (13% of the gap). That passed our check. Against 9 measured levels in insulators, which are less surely assigned, HSE06 gave a value for 7, and was 0.54 eV off on average (8% of the insulator's calculated gap), mostly too low. That missed our marks, but beat predicting no change between like cases. Against 36 measured valence offsets at insulators, HSE06 was 0.73 eV off on average (36% of their size), mostly too low. That missed our marks, but beat predicting no change between like cases. HSE06's isotropic hyperfine couplings were a median of 22% from 9 measured ones. That missed our marks, but beat predicting no change between like cases. For Al₂O₃ on As-terminated GaAs(001), the HSE06 barrier for holes from GaAs into amorphous Al₂O₃, as a mean over its interfaces, is 1.01 eV (36%) over the median of 3 laboratories' measurements, which span 0.7 eV. For Al₂O₃ on As-terminated GaAs(001), the HSE06 barrier for electrons from the valence edge of GaAs into amorphous Al₂O₃, as a mean over its interfaces, is 1.87 eV (54%) under the median of 2 laboratories' measurements. On Al₂O₃ on As-terminated GaAs(001): Its faces' As was allowed to bond to the film's metal but not to O, which sets a large dipole. Eight As atoms there are threefold. In HSE06 the film's bands, and probably its defects' levels with them, lie 1.0 eV lower against the channel than on a cation-terminated (001) face, and the barrier for electrons is 0.4 eV in place of 1.4. Measured barriers are nearer the latter."], "members": [{"member": "a dangling bond on As, backed by two Ga and one Al, at H107, 1.0 Å into the GaAs from interface 2, the lower As-terminated (001) face of GaAs under Al₂O₃", "note": "At mid-gap HSE06 has the charge +1 when bare, and 0 with the passivant.", "HSE06": -0.61, "HISS": -0.75, "r²SCAN": -0.77}, {"member": "a dangling bond on As, backed by two Ga and one As, at H108, 1.2 Å into the GaAs from interface 2, the lower As-terminated (001) face of GaAs under Al₂O₃", "note": "At mid-gap HSE06 has the charge −1 when bare, and 0 with the passivant.", "HSE06": -0.32, "HISS": -0.31, "r²SCAN": -0.28}, {"member": "a dangling bond on As, backed by two Ga, at H106, 0.7 Å into the GaAs from interface 1, the upper As-terminated (001) face of GaAs under Al₂O₃", "note": "At mid-gap HSE06 has the charge +1 when bare, and 0 with the passivant. ", "HSE06": -0.99, "HISS": -1.14, "r²SCAN": -1.09}], "agreement": {"margin": 0.05, "all methods": {"on_each_member's_sign": {"agree": 3, "disagree": 0}, "on_each_pair's_order": {"agree": 3, "disagree": 0}}, "HISS against HSE06": {"on_each_member's_sign": {"agree": 3, "disagree": 0}, "on_each_pair's_order": {"agree": 3, "disagree": 0}, "mean_difference": -0.0933, "mean_absolute_difference_as_percent_of_the_mean_size": 15.6, "mean_absolute_difference_in_changes_between_members_as_percent_of_their_mean_size": 23.9}, "r²SCAN against HSE06": {"on_each_member's_sign": {"agree": 3, "disagree": 0}, "on_each_pair's_order": {"agree": 3, "disagree": 0}, "mean_difference": -0.0733, "mean_absolute_difference_as_percent_of_the_mean_size": 15.6, "mean_absolute_difference_in_changes_between_members_as_percent_of_their_mean_size": 29.9}}}]}